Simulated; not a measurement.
{"formula": "SiO2", "space_group": "P6_322", "property": "phonon spectrum", "method": {"name": "harmonic phonons by finite displacements in r²SCAN", "program": "Our DFT code for the forces and phonopy 4.13 for the interpolation, with our own scripts for the force constants and sums", "known_error": "In our tests of r²SCAN, 11 of 136 crystals with a measured structure had an imaginary mode, and in 7 crystals whose lowest mode was at 20i to 73i cm⁻¹, VASP's lay within 9 cm⁻¹ of it."}, "notes": ["The force constants are from frozen waves at 4 distinct wavevectors, on a superlattice that is at least 10 Å across.", "The LO–TO splitting is from Born charges and ε∞ found by perturbation theory in our DFT code with r²SCAN.", "The optical frequencies at Γ are without the shift of the longitudinal modes.", "The zone's boundary is listed only where a wave doubles the cell.", "The dispersion's lines are in the reciprocal axes of the conventional cell, and run from Γ up to the wave that doubles the primitive cell. A point with * is interpolated, which is least sure for the lowest branches, and can make a real mode imaginary. At ζ = 0 the longitudinal modes have their shift for that direction. A mode with * that lies below the lowest calculated one may be the interpolation's own error.", "A negative frequency is an imaginary one.", "The remaining notes are on the crystal's structure and ground state.", "The gap in r²SCAN is typically 20 to 30% too narrow, by our tests."], "caution": "Some of these results are doubtful; see the notes after them.", "structure": {"cell": {"a": 5.035, "c": 8.565}, "sites": [["Si", "4f", "1/3", "2/3", 0.063], ["O", "2c", "1/3", "2/3", 0.25], ["O", "6g", 0.4129, 0, 0]], "relaxed_in": "r²SCAN", "starting_structure": "a calculated one from the Materials Project"}, "values": {"has_imaginary_modes": true, "most_imaginary_frequency_cm-1": -56, "most_imaginary_at": "M", "highest_frequency_cm-1": 1290, "optical_frequencies_at_gamma_cm-1": [-22, -22, -11, -11, 255, 266, 266, 292, 304, 304, 346, 383, 383, 442, 459, 459, 460, 460, 479, 702, 766, 775, 775, 777, 777, 1096, 1096, 1097, 1097, 1110, 1177, 1198, 1269], "highest_longitudinal_frequency_at_gamma_cm-1": 1290, "frequencies_at_zone_boundary_cm-1": {"M": [-56, 80, 83, 136, 145, 206, 218, 259, 277, 285, 306, 311, 318, 363, 371, 375, 394, 417, 418, 433, 491, 592, 617, 716, 779, 792, 803, 819, 1095, 1096, 1108, 1113, 1211, 1217, 1218, 1241], "A": [-43, -43, -20, -20, 120, 120, 192, 192, 198, 198, 301, 301, 359, 359, 360, 360, 453, 453, 465, 465, 509, 509, 732, 732, 776, 776, 776, 776, 1096, 1096, 1097, 1097, 1178, 1178, 1281, 1281], "L": [15, 15, 93, 93, 155, 155, 268, 268, 285, 285, 310, 310, 354, 354, 366, 366, 391, 391, 423, 423, 534, 534, 687, 687, 784, 784, 806, 806, 1095, 1095, 1110, 1110, 1208, 1208, 1237, 1237]}, "dispersion_cm-1": {"(ζ, 0, 0)": {"ζ = 0": [-22, -22, -11, -11, 0, 0, 0, 255, 266, 266, 292, 304, 304, 346, 383, 389, 442, 459, 459, 460, 479, 520, 702, 766, 775, 777, 777, 786, 1096, 1096, 1097, 1110, 1177, 1198, 1243, 1269], "ζ = 1/4*": [-58, 70, 71, 88, 94, 148, 154, 247, 265, 274, 297, 308, 326, 353, 375, 390, 411, 435, 436, 448, 505, 539, 645, 750, 770, 790, 791, 815, 1095, 1096, 1104, 1112, 1194, 1199, 1233, 1259], "ζ = 7/24*": [-58, 75, 76, 102, 104, 169, 178, 240, 262, 276, 296, 316, 335, 352, 370, 390, 404, 430, 432, 443, 501, 552, 636, 743, 772, 793, 794, 817, 1095, 1096, 1105, 1112, 1199, 1201, 1230, 1255], "ζ = 1/2": [-56, 80, 83, 136, 145, 206, 218, 259, 277, 285, 306, 311, 318, 363, 371, 375, 394, 417, 418, 433, 491, 592, 617, 716, 779, 792, 803, 819, 1095, 1096, 1108, 1113, 1211, 1217, 1218, 1241]}, "(ζ, ζ, 0)": {"ζ = 0": [-22, -22, -11, -11, 0, 0, 0, 255, 266, 266, 292, 304, 304, 346, 383, 389, 442, 459, 459, 460, 479, 520, 702, 766, 775, 777, 777, 786, 1096, 1096, 1097, 1110, 1177, 1198, 1243, 1269], "ζ = 1/3*": [-63, 142, 142, 187, 187, 219, 233, 241, 241, 256, 256, 269, 341, 379, 386, 386, 396, 412, 412, 430, 548, 548, 645, 645, 782, 782, 826, 846, 1096, 1106, 1109, 1109, 1208, 1208, 1229, 1229], "ζ = 1/2": [-56, 80, 83, 136, 145, 206, 218, 259, 277, 285, 306, 311, 318, 363, 371, 375, 394, 417, 418, 433, 491, 592, 617, 716, 779, 792, 803, 819, 1095, 1096, 1108, 1113, 1211, 1217, 1218, 1241]}, "(0, 0, ζ)": {"ζ = 0": [-22, -22, -11, -11, 0, 0, 0, 255, 266, 266, 292, 304, 304, 346, 383, 383, 459, 459, 460, 460, 479, 519, 702, 766, 775, 775, 777, 777, 1096, 1096, 1097, 1097, 1158, 1198, 1269, 1290], "ζ = 5/24*": [-61, -29, -19, -19, 39, 87, 109, 211, 248, 265, 293, 314, 331, 332, 377, 380, 456, 456, 462, 463, 489, 518, 708, 759, 775, 775, 777, 777, 1096, 1096, 1097, 1097, 1162, 1194, 1272, 1288], "ζ = 1/4*": [-60, -31, -20, -19, 48, 104, 124, 199, 244, 257, 294, 321, 325, 336, 376, 379, 455, 455, 463, 464, 492, 517, 710, 756, 775, 775, 776, 777, 1096, 1096, 1097, 1097, 1164, 1192, 1273, 1288], "ζ = 1/2": [-43, -43, -20, -20, 120, 120, 192, 192, 198, 198, 301, 301, 359, 359, 360, 360, 453, 453, 465, 465, 509, 509, 732, 732, 776, 776, 776, 776, 1096, 1096, 1097, 1097, 1178, 1178, 1281, 1281]}}, "density_of_states": {"bin_width_cm-1": 100, "percent_of_modes": [6, 10, 11, 17, 10, 5, 4, 9, 4, 0, 5, 8, 9], "percent_imaginary": 2.3}, "mean_frequency_cm-1": null, "zero_point_energy_meV_per_atom": null, "vibrational_entropy_J_per_K_mol_atoms": null, "isochoric_heat_capacity_J_per_K_mol_atoms": null}, "measured": ["Measured on SiO2 (P42/mnm): highest zone-centre phonon 966.2 cm⁻¹ (Raman).", "Measured on SiO2 (rutile (stishovite), P42/mnm): highest zone-centre phonon 967 cm⁻¹ (Raman scattering)."], "ground_state": {"method": "r²SCAN", "program": "our DFT code", "energy_above_hull_meV_per_atom": 13, "magnetic_order": "none"}, "notes_on_the_results": {"notes": ["There are imaginary modes at 3 of the 4 wavevectors that were calculated. The lowest calculated mode is 56i cm⁻¹ at M. It has 92% of its kinetic energy on O. O moves furthest. So the crystal would distort at 0 K, unless zero-point motion prevents it. Heat can make such a structure stable, which harmonic phonons can't show.", "The sums over the modes don't count as values, since they need every mode to be real. With every imaginary mode, which is 2.3% of all, taken as a real one of the same size, the sums over the zone give a mean frequency of 562 cm⁻¹, a zero-point energy of 104.5 meV per atom, and at 298 K an entropy of 15.2 and a heat capacity of 14.8 J/(K·mol of atoms). The lowest gap in the spectrum runs from 465 to 479 cm⁻¹.", "The remaining notes are on the crystal's structure and ground state.", "The crystal lies 13 meV per atom above another structure of this formula, a measured one (COD 9005017) in space group P3_221."]}, "run_times": {"this_property": ["Our DFT code, r²SCAN single point (12 atoms, 144 k-points): 12 s on 4 vCPUs (AMD EPYC).", "Our DFT code, r²SCAN single point, 30 runs: from 6 s (12 atoms, 144 k-points) to 14 s (24 atoms, 72 k-points) on 16 vCPUs (AMD EPYC), summing to 5.5 min.", "Our DFT code, r²SCAN DFPT permittivity and Born charges with their ground state (12 atoms, 75 k-points, further k-points of its own for the field's response): 9 s on 16 vCPUs (AMD EPYC).", "phonopy, phonon spectrum and thermal properties from given force constants (12 atoms): 5 s on 4 vCPUs (Intel Xeon).", "phonopy, phonon density of states from given force constants (12 atoms): 2 s on 4 vCPUs (Intel Xeon).", "phonopy, phonon dispersion from given force constants (12 atoms): 1 s on 4 vCPUs (Intel Xeon).", "Together these used 92 vCPU-minutes."]}}